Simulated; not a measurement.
{"formula": "Ba2Au3Ga6", "space_group": "P-62m", "property": "Mössbauer parameters", "of": {"nucleus": "197Au"}, "method": {"name": "r²SCAN", "program": "dft", "known_error": "Those of linear gold(I) were 11 to 38% too small, and those of square-planar gold(III) up to 1.9 mm/s off, most of all where the measured one is near zero."}, "notes": ["Spin–orbit coupling is left out, which can move the gradients at and beside Au. In our tests it moved some heavy elements' by next to nothing, and Bi's in Bi₂Se₃ by over half.", "The line was fitted to shifts from −1.47 to +2.45 mm/s, so one outside that range may be further off."], "values": {"sites": {"Au": {"isomer_shift_mm_per_s": null, "quadrupole_splitting_mm_per_s": -0.41, "Vzz_1e21_V_per_m2": -3.62, "asymmetry": 0.62, "Vzz_axis": "at right angles to c (towards a neighbouring Ga)"}}}, "structure": {"cell": {"a": 8.063, "c": 4.483}, "sites": [["Ba", "2c", "1/3", "2/3", 0], ["Au", "3g", 0.3509, 0, 0.5], ["Ga", "3f", 0.184, 0, 0], ["Ga", "3g", 0.6897, 0, 0.5]], "relaxed_in": "r²SCAN", "starting_structure": "a calculated one from the Alexandria database"}, "ground_state": {"method": "r²SCAN", "program": "dft", "energy_above_hull_meV_per_atom": 65, "magnetic_order": "none"}, "notes_on_the_results": {"notes": ["The parameters are for atoms at rest. Velocities are for the γ ray of 77.3 keV. The splitting has the sign of eQVzz, for the ground level's tabulated quadrupole moment Q of +547 mb (Stone, IAEA, INDC(NDS)-0833, 2021).", "At Au the isomer shift comes out as +4.23 mm/s.", "At Au, a coarser mesh of k-points changes the quadrupole splitting by 0.06 mm/s.", "By Löwdin's projections in the DFT code, Au's d orbitals hold 9.57 electrons, and dxy + dx²−y² − (dxz + dyz)/2 − dz² is −0.01, with z along the axis of Vzz. These counts move charge from anions to cations, so they compare only between sites with like neighbours, and to about 0.03 electron. A positive imbalance makes Vzz more positive, but uneven p orbitals, which aren't counted, often outweigh it.", "The isomer shift is against a source in Pt, from the density at the nucleus by a straight line that is fitted to the measured shifts of 12 sites. It misses those by nearly a fifth of their range, so the shift isn't given as a value."]}, "run_times": {"this_property": ["r²SCAN single point with electric field gradients (11 atoms, 896 k-points): 69 s on 4 vCPUs (Intel Xeon).", "r²SCAN single point with electric field gradients on a coarser k-mesh as a check (11 atoms, 396 k-points): 24 s on 4 vCPUs (Intel Xeon).", "r²SCAN single point (11 atoms, 396 k-points): 29 s on 4 vCPUs (AMD EPYC).", "Together these used 8.1 vCPU-minutes."]}}